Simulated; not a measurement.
{"formula": "CsRb2HgF6", "space_group": "P2_1/c", "property": "orbital make-up of the electronic states", "method": {"name": "r²SCAN, with Löwdin's projections of the states", "program": "our DFT code", "known_error": "In our tests on 61 crystals, our DFT code and VASP agreed within 0.05 eV on a centre and 1 point on a share nine times in ten, but another choice of orbitals often changes a share by 10 to 60% of itself, and typically moves a centre by 0.1 eV, or by 0.3 for an early metal's d and 0.7 for a metal's p."}, "notes": ["Our DFT code projects the states on free atoms' orbitals, made orthogonal by Löwdin's method, and our own script averages over energy, so counts and shares are approximate.", "A shell's centre is the mean energy of the middle 80% of its filled states, over all its element's atoms, and its marks are the means around their 10% and 90% points. Its count includes its share of the bonds, so a formally empty shell has one too.", "What a shell has below the lowest energy that is counted, as in the 2s bands of N, O and F, is left out, so its count can be short.", "The shares of the highest filled and the lowest empty state are means over any states that are degenerate with them. Those within 0.3 eV can differ, since a flatter band nearby can outweigh that state.", "The rest of the states lies in shells that aren't named, such as most elements' outer s, or in no orbital, as between the atoms. Most metals' empty p shells aren't projected on, so their neighbours' counts and shares take in part of that weight.", "The empty d shell of Cs isn't projected on, so the other atoms' shares take in part of that weight.", "These states are calculated without spin–orbit coupling, which would split Cs 5p, Hg 5d and Rb 4p.", "The remaining notes are on the crystal's structure and ground state.", "r²SCAN can choose the wrong magnetic order, or give one to a crystal that really has none."], "caution": "The crystal's structure or ground state is in some doubt; see the notes after the results.", "structure": {"cell": {"a": 6.641, "b": 7.094, "c": 11.142, "beta": 124.04}, "sites": [["Cs", "2a", 0, 0, 0], ["Rb", "4e", 0.2141, 0.0458, 0.7375], ["Hg", "2d", 0.5, 0, 0.5], ["F", "4e", 0.2132, 0.1647, 0.4717], ["F", "4e", 0.2169, 0.7484, 0.3946], ["F", "4e", 0.4211, 0.0888, 0.2982]], "relaxed_in": "r²SCAN", "starting_structure": "a calculated one from the Alexandria database"}, "values": {"filled_shells": {"Cs 5p": {"electrons_per_atom": 5.9, "centre_eV": -5.82, "lower_mark_eV": -6.3, "upper_mark_eV": -4.6}, "Rb 4p": {"electrons_per_atom": 6.0, "centre_eV": -8.21, "lower_mark_eV": -8.3, "upper_mark_eV": -8.0}, "Hg 5d": {"electrons_per_atom": 9.5, "centre_eV": -5.09, "lower_mark_eV": -6.4, "upper_mark_eV": -1.6}, "F 2p": {"electrons_per_atom": 5.7, "centre_eV": -2.1, "lower_mark_eV": -4.6, "upper_mark_eV": -0.7}}, "shares_within_0.3_eV_of_the_valence_band_top_percent": {"F 2p": 78, "Hg 5d": 19, "the rest": 3}, "shares_within_0.3_eV_of_the_conduction_band_bottom_percent": {"F 2p": 63, "Hg 5d": 34, "the rest": 3}, "shares_of_the_highest_filled_state_percent": {"F 2p": 78, "Hg 5d": 19, "the rest": 4}, "shares_of_the_lowest_empty_state_percent": {"F 2p": 63, "Hg 5d": 34, "the rest": 3}}, "ground_state": {"method": "r²SCAN", "program": "our DFT code", "energy_above_hull_meV_per_atom": 20, "magnetic_order": "antiferromagnetic", "kind_of_order_is_decided_in_this_method": false}, "notes_on_the_results": {"notes": ["Energies are from the valence-band top, and states are counted down to −12 eV, or −17 for Cs 5p, Rb 4p and Hg 5d. A shell may have gaps between its marks, so its centre is a mean and needn't be a level. Weight in a distant band can pull a mark far out, and the centre too.", "The highest energy at which Cs 5p holds most of the states is −5.78 eV, with no empty range between that and the next filled states. The highest energy at which Rb 4p holds most of the states is −8.08 eV, and the next band begins 1.00 eV above that.", "The remaining notes are on the crystal's structure and ground state.", "The magnetic order is undecided, since the lowest states are too close to rank with confidence.", "The gap depends on the order: in r²SCAN and on the same k-points, another state, with a net moment of 1.0 μB per formula unit, has a gap that is 0.13 eV narrower.", "The ground state's band edges weren't searched for again with spin–orbit coupling, so its gap with that may be too wide.", "In r²SCAN, a gap as narrow as this crystal's is often half the real one, or less."]}, "run_times": {"this_property": ["Our DFT code, r²SCAN single point with density of states (40 atoms, 45 k-points, 225-point k-mesh for the density of states, spin-polarised): 10 min on 16 vCPUs (Intel Xeon)."]}}